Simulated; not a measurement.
{"formula": "Y3IrIn", "space_group": "Fmmm", "property": "plasma frequency and Fermi velocity", "method": {"name": "r²SCAN", "program": "The DFT code and BoltzTraP2 26.3.1", "known_error": "In our tests on 28 metals, its plasma frequencies missed the measured ones by 13% in the median and were mostly too high, most of all in the magnets Fe and FeSn, at 1.7 and 2.6 times the measured."}, "notes": ["BoltzTraP2 interpolated the bands from 10891 irreducible k-points. The sums over the Fermi surface are at 300 K, without spin–orbit coupling. The plasma frequency is Drude's, unscreened. All electrons are taken to have one mean free path λ, which isn't calculated. Correlations that make electrons heavier are left out.", "These are the figures of the magnetic order that is given, and can change much with that order."], "caution": "The crystal's structure or ground state is in some doubt; see the notes after the results.", "structure": {"cell": {"a": 6.526, "b": 9.626, "c": 16.372}, "sites": [["Y", "8i", 0, 0, 0.2023], ["Y", "16m", 0, 0.192, 0.3907], ["Ir", "8f", 0.25, 0.25, 0.25], ["In", "8g", 0.2082, 0, 0]], "relaxed_in": "r²SCAN", "starting_structure": "a calculated one from the Alexandria database"}, "values": {"plasma_frequency_eV": 2.28, "rms_fermi_velocity_1e5_m_per_s": 2.73, "resistivity_times_mean_free_path_1e-16_ohm_m2": 28.2, "lowest_plasma_frequency_eV": 2.02, "highest_plasma_frequency_eV": 2.54, "resistivity_times_mean_free_path_along_best_axis_1e-16_ohm_m2": 23.0, "resistivity_times_mean_free_path_along_worst_axis_1e-16_ohm_m2": 34.3, "spin_polarisation_of_current_percent": 13}, "ground_state": {"method": "r²SCAN", "program": "dft", "energy_above_hull_meV_per_atom": 67, "magnetic_order": "ferromagnetic", "kind_of_order_is_decided_in_this_method": false}, "notes_on_the_results": {"notes": ["The plasma frequency is 2.54 eV along a, 2.24 along b and 2.02 along c, with a root mean square of 2.28.", "The resistivity times λ is 23.0 × 10⁻¹⁶ Ω m² along a, 29.5 along b and 34.3 along c, with a harmonic mean of 28.2.", "The mean plasma frequency is 1.71 eV for the majority spin and 1.50 eV for the minority spin, which add in squares. In these sums the two spins have 0.39 and 0.30 states per eV and atom, with root-mean-square velocities of 2.73 and 2.72 × 10⁵ m/s. With one relaxation time, the current's spin polarisation is 13%, in favour of the majority spin.", "The remaining notes are on the crystal's structure and ground state.", "The crystal's relaxation began in space group P-1 with 10 atoms in the primitive cell, and ended within 0.03 Å of the higher symmetry of space group Fmmm.", "The magnetic order is undecided, since the lowest states are too close to rank with confidence. DFT often gives a metal weak moments that the real one lacks, so this one's may not be real."]}, "run_times": {"this_property": ["r²SCAN single point with band energies, 27 runs (10 atoms, 384 k-points, spin-polarised): from 76 s (bands at 162 k-points) to 1.9 min (bands at 778 k-points) on 16 vCPUs, summing to 44 min.", "BoltzTraP2, band interpolation and Boltzmann transport, 3 runs (10 atoms): from 5 s (14 bands, 162 irreducible k-points) to 9 s (15 bands, 1,284 irreducible k-points) on 4 vCPUs (AMD EPYC), summing to 19 s.", "BoltzTraP2, band interpolation and Boltzmann transport, 2 runs (10 atoms, 15 bands): 36 s (3,704 irreducible k-points) and 5.0 min (10,891 irreducible k-points) on 32 vCPUs (AMD EPYC).", "Together these used 15 vCPU-hours."]}}